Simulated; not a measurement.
{"formula": "La5Au2Sn", "space_group": "I4/mcm", "property": "plasma frequency and Fermi velocity", "method": {"name": "r²SCAN", "program": "The DFT code and BoltzTraP2 26.3.1", "known_error": "In our tests on 28 metals, its plasma frequencies missed the measured ones by 13% in the median and were mostly too high, most of all in the magnets Fe and FeSn, at 1.7 and 2.6 times the measured."}, "notes": ["BoltzTraP2 interpolated the bands from 728 irreducible k-points. The sums over the Fermi surface are at 300 K, without spin–orbit coupling. The plasma frequency is Drude's, unscreened. All electrons are taken to have one mean free path λ, which isn't calculated. Correlations that make electrons heavier are left out.", "These are the figures of the magnetic order that is given, and can change much with that order."], "caution": "The crystal's structure or ground state is in some doubt; see the notes after the results.", "structure": {"cell": {"a": 8.451, "c": 13.936}, "sites": [["La", "4c", 0, 0, 0], ["La", "16l", 0.1587, 0.6587, 0.1444], ["Au", "8h", 0.3655, 0.8655, 0], ["Sn", "4a", 0, 0, 0.25]], "relaxed_in": "r²SCAN", "starting_structure": "a calculated one from the Alexandria database"}, "values": {"plasma_frequency_eV": 2.12, "rms_fermi_velocity_1e5_m_per_s": 2.55, "resistivity_times_mean_free_path_1e-16_ohm_m2": 30.6, "lowest_plasma_frequency_eV": 1.87, "highest_plasma_frequency_eV": 2.23, "resistivity_times_mean_free_path_along_best_axis_1e-16_ohm_m2": 28.4, "resistivity_times_mean_free_path_along_worst_axis_1e-16_ohm_m2": 36.1, "spin_polarisation_of_current_percent": -12}, "ground_state": {"method": "r²SCAN", "program": "dft", "energy_above_hull_meV_per_atom": 14, "magnetic_order": "ferromagnetic"}, "notes_on_the_results": {"notes": ["The plasma frequency is 2.23 eV in the ab plane and 1.87 along c, with a root mean square of 2.12.", "The resistivity times λ is 28.4 × 10⁻¹⁶ Ω m² in the ab plane and 36.1 along c, with a harmonic mean of 30.6.", "The mean plasma frequency is 1.40 eV for the majority spin and 1.59 eV for the minority spin, which add in squares. In these sums the two spins have 0.41 and 0.41 states per eV and atom, with root-mean-square velocities of 2.38 and 2.72 × 10⁵ m/s. With one relaxation time, the current's spin polarisation is 12%, in favour of the minority spin.", "The remaining notes are on the crystal's structure and ground state.", "DFT often gives a metal weak moments that the real one lacks, so this one's may not be real."]}, "run_times": {"this_property": ["r²SCAN single point with band energies, 10 runs (16 atoms, 200 k-points, spin-polarised): from 39 s (bands at 22 k-points) to 3.6 min (bands at 320 k-points) on 16 vCPUs, summing to 20 min.", "BoltzTraP2, band interpolation and Boltzmann transport, 5 runs (16 atoms): from 4 s (25 bands, 22 irreducible k-points) to 13 s (27 bands, 728 irreducible k-points) on 4 vCPUs (AMD EPYC), summing to 32 s.", "Together these used 5.3 vCPU-hours."]}}